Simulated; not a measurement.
{"material": "P6₃/mmc Ta₃AlC₂(0001) on Fd-3m HfW₂(111)", "family": "joints between two conductors", "design": {"substrate": "HfW2", "film": "Ta3AlC2", "fit": 1}, "method": "One abrupt interface between two stoichiometric slabs in vacuum, at 0 K, with the film strained to the substrate. Indices are on the axes of each space group's standard setting. Each crystal was relaxed beforehand in r²SCAN+rVV10 in VASP. The learned potential PET-MAD ranked its faces and endings, and with D3 chose the arrangement, and but for magnetic metals and some other magnets set the film's thinning and inner displacements and each slab's far face, which DFT holds as they are. r²SCAN+rVV10 in our DFT code (PAW, 480 eV, dipole correction) relaxed up to 6 Å on each side of the interface, and the same atoms of each slab alone, for up to three pairs of endings. The values are those of the pair with the highest work of separation less the cost of its two cuts, which is the potential's less what the bare slabs gain in DFT.", "check_against_measurements": {"summary": "The works were compared with published values for 30 pairs. The 6 pairs of solid elements, whose values rest on estimated surface energies, were 0.27 J/m² off (root mean square), but the 24 of a metal on a carbide, nitride or boride, mostly measured as liquid drops and then raised by 28% (the median by which the solid metals' calculated surface energies exceed their liquids' measured surface tensions), were 1.3 J/m² too high on average, and their differences hardly beat predicting none (1.15 against 1.26 J/m²). The work functions of 41 faces, nearly all of elements, were 0.31 eV off, and 0.11 eV too low on average. Works between other compounds, and the distance, are unchecked. About a fifth of the library was added after this comparison: most of its magnets, ordered alloys and semimetals, every crystal of over 24 atoms, and those with Pr, Nd or a noble gas.", "properties": {"work of separation": {"bar": "missed, with an error in a change of 1.18 J/m², against a bar of 0.45 and 1.44 for predicting no change", "least_change_taken_as_resolved": "1.45 J/m²"}, "contact potential": {"bar": "missed, with an error in a change of 0.41 eV, against a bar of 0.30 and 0.82 for predicting no change", "least_change_taken_as_resolved": "0.45 eV"}}}, "warnings": ["Nothing tests how far the two crystals would react in time, or whether this interface could be grown. Other faces, endings or oxygen contents can give very different values."], "substrate": {"formula": "HfW2", "space_group": "Fd-3m", "lattice_lengths_A": [7.558, 7.558, 7.558], "face": "(111)", "cells_in_the_ending": 1, "outer_planes_before_relaxing": "W₃, Hf at 1.6 Å, W at 2.2 Å, Hf at 2.7 Å", "on_the_relaxed_bare_face": "each element's outermost atom lies at a depth of 0.0 Å for W and 1.5 Å for Hf", "bare_work_function_eV": 5.12}, "film": {"formula": "Ta3AlC2", "space_group": "P6_3/mmc", "lattice_lengths_A": [3.081, 3.081, 19.154], "face": "(0001)", "cells_in_the_ending": 1, "outer_planes_before_relaxing": "Ta, C at 1.3 Å, Ta at 2.6 Å", "on_the_relaxed_bare_face": "each element's outermost atom lies at a depth of 0.0 Å for Ta, 1.2 Å for C and 7.3 Å for Al", "note": "The lattice lengths are the unstrained crystal's, and the bare levels the strained film's.", "bare_work_function_eV": 5.09}, "fit": "3 cells of Ta₃AlC₂(0001) on 1 of HfW₂(111), with [01-10] along [10-1], in 24.7 Å² and 54 atoms; the film is strained by +0.1% and +0.1% in the plane and +0.1% along its normal", "values": {"work_of_separation_J_per_m2": 6.74, "shortest_distance_across_A": 2.82, "contact_potential_eV": -0.03}, "standard_errors": {}, "definitions": {"work_of_separation_J_per_m2": "The energy to part the interface into two relaxed slabs, with the film still strained.", "shortest_distance_across_A": "The shortest distance between an atom of the substrate and one of the film.", "contact_potential_eV": "The film's work function less the substrate's, on the bare faces that join."}, "search": ["the learned potential PET-MAD, with D3's dispersion, relaxed 48 placings of 6 pairs of endings, and has a work of separation of 6.93 J/m² for this one", "HfW₂ ends, before relaxing and in one cell of its face, in W₃, Hf at 1.6 Å, W at 2.2 Å, Hf at 2.7 Å", "Ta₃AlC₂ ends, before relaxing and in one cell of its face, in Ta, C at 1.3 Å, Ta at 2.6 Å"], "other_endings": ["in the same DFT with HfW₂ ending in Hf, W at 0.5 Å, Hf at 1.1 Å, W₃ at 2.7 Å, which ranks 1.33 J/m² behind: contact potential +1.35 eV and work of separation 5.39 J/m², with a bare work function of 3.75 eV for HfW₂ and Ta–W nearest across (its joined cell's furthest atom, of Hf, moved 0.32 Å)"], "bonding": "shortest distance across 2.82 Å (Ta–W, the film's atom first); contacts within 1.17 times their covalent radii and 0.7 Å of both atoms' shortest: Ta–W 48.5 per nm² at 2.82–3.37 Å, Ta–Hf 4.0 per nm² at 3.61 Å", "structure": {"cell_A": [[5.344, 0.0, 0.0], [-2.672, 4.628, 0.0], [0.0, 0.0, 44.8]], "symbols": "Hf W Hf W W W Hf W Hf W W W Hf W Hf W W W Al Ta C Ta C Ta Al Ta C Ta C Ta Al Ta C Ta C Ta Al Ta C Ta C Ta Al Ta C Ta C Ta Al Ta C Ta C Ta", "substrate_atoms": 18, "positions_from_the_learned_potential_A": [[2.68, 1.55, 7.23], [0.01, 0.0, 7.64], [0.01, 3.09, 8.15], [4.01, 0.77, 9.76], [1.34, 0.77, 9.76], [2.68, 3.08, 9.76], [0.0, 3.09, 11.4], [2.67, 1.54, 11.94], [0.0, 0.0, 12.49], [1.34, 2.32, 14.13], [4.01, 2.31, 14.13], [2.67, 0.0, 14.13], [-0.0, 0.0, 15.79], [-0.0, 3.09, 16.31], [2.67, 1.55, 16.9], [-1.36, 3.85, 18.47], [1.33, 3.89, 18.47], [0.02, 1.53, 18.47], [0.9, 1.54, 37.57], [2.67, 4.63, 35.38], [4.45, 1.54, 34.14], [0.89, 1.54, 32.83], [2.67, 4.63, 31.53], [4.45, 1.54, 30.26], [0.89, 1.54, 28.04], [4.45, 1.55, 25.82], [5.34, 0.0, 24.58], [0.89, 1.54, 23.27], [4.39, 1.54, 21.96], [5.34, 0.0, 20.81], [-1.78, 3.08, 37.57], [2.67, 1.54, 35.38], [1.78, 3.08, 34.14], [3.56, 3.08, 32.83], [2.67, 1.54, 31.53], [1.78, 3.08, 30.26], [3.56, 3.08, 28.04], [1.78, 3.09, 25.82], [2.67, 1.54, 24.57], [3.56, 3.09, 23.27], [1.81, 3.04, 21.96], [2.67, 1.54, 20.4], [0.9, 4.62, 37.57], [-0.01, 3.08, 35.38], [-0.89, 4.63, 34.14], [0.89, 4.63, 32.83], [-0.0, 3.08, 31.53], [-0.89, 4.63, 30.26], [0.89, 4.63, 28.04], [1.78, 0.0, 25.82], [-0.0, 3.09, 24.58], [3.56, 0.01, 23.27], [1.8, 0.05, 21.96], [-0.0, 3.09, 20.83]], "relaxed_positions_A": [[2.68, 1.55, 7.23], [0.01, 0.0, 7.64], [0.01, 3.09, 8.15], [4.01, 0.77, 9.76], [1.34, 0.77, 9.76], [2.68, 3.08, 9.76], [0.0, 3.09, 11.4], [2.67, 1.54, 11.94], [0.0, 0.0, 12.49], [1.34, 2.31, 14.12], [4.01, 2.32, 14.12], [2.67, 0.0, 14.12], [0.0, -0.0, 15.77], [0.0, 3.08, 16.29], [2.67, 1.54, 16.88], [-1.36, 3.85, 18.47], [1.34, 3.88, 18.47], [0.02, 1.53, 18.47], [0.9, 1.53, 37.65], [2.67, 4.62, 35.46], [4.45, 1.54, 34.22], [0.89, 1.54, 32.91], [2.67, 4.62, 31.61], [4.45, 1.54, 30.34], [0.89, 1.54, 28.12], [4.45, 1.54, 25.9], [5.34, -0.0, 24.65], [0.9, 1.54, 23.34], [4.41, 1.54, 22.03], [5.35, -0.01, 20.84], [-1.77, 3.07, 37.65], [2.67, 1.54, 35.46], [1.78, 3.08, 34.22], [3.56, 3.08, 32.91], [2.67, 1.54, 31.61], [1.78, 3.08, 30.34], [3.56, 3.08, 28.12], [1.78, 3.08, 25.9], [2.67, 1.54, 24.65], [3.55, 3.07, 23.36], [1.8, 3.04, 22.03], [2.68, 1.55, 20.49], [0.9, 4.62, 37.65], [-0.0, 3.08, 35.46], [-0.89, 4.62, 34.22], [0.89, 4.62, 32.91], [0.0, 3.08, 31.61], [-0.89, 4.62, 30.34], [0.89, 4.62, 28.12], [1.78, -0.0, 25.9], [-0.0, 3.08, 24.65], [3.56, 0.01, 23.34], [1.8, 0.04, 22.02], [-0.01, 3.08, 20.86]], "largest_force_eV_per_A": 0.068}, "run_times": ["structure search with the learned potential PET-MAD and D3 (54 atoms): 153 s on 16 vCPUs (AMD EPYC).", "r²SCAN+rVV10 relaxation of a slab in our DFT code, 5 runs (18 to 54 atoms): 64 to 391 s each on 16 vCPUs (Intel Xeon).", "r²SCAN+rVV10 single point of a slab in our DFT code, 5 runs (18 to 54 atoms): 24 to 302 s each on 16 vCPUs (AMD EPYC, Intel Xeon)."]}